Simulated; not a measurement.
{"material": "amorphous ZrO₂", "defect": "interstitial Ca", "method": "These results are calculated by density functional theory, in the hybrid HSE06 unless a key names another functional. The film is modelled by 6 periodic cells, with no surface, which were chosen from 12 for a low energy and a wide gap. First the learned potential PET-MAD-S 1.6 quenched them from the melt at about 70 K/ps, with springs to keep hot anions from pairing. r²SCAN then aged each by keeping whichever of over 100 local disturbances lowered it, and r²SCAN+rVV10 relaxed it to zero stress. Plain r²SCAN then relaxed its atoms once more. Each site is a random hollow of a cell. The film only relaxes about the defect, and isn't melted or annealed with it, so an impurity that was there during growth may be bonded otherwise. The search can move the defect by a bond or more, and to another place at each charge. Our plane-wave PAW DFT code relaxed each charge at fixed volume and spin, first in r²SCAN (500 eV) from distorted starts and from the neighbouring charges' structures, and then in HSE06 (450 eV) from the best of those, at Γ. Spin–orbit coupling and zero-point motion are left out. Charged cells have Kumagai and Oba's correction, and vertical levels that of Gake et al., both in our own code, with the film's dielectric constants from perturbation theory in r²SCAN, at Γ in one to three of its cells.", "known_error": "In our tests, mostly on vacancies, H and main-group guests in oxides and nitrides, a site's thermodynamic level in HSE06 moved by 0.05 eV in VASP at the same structures (root mean square), by 0.2 in a cell four times as large, and by 0.2 with 60% more starts, which moved a mean of six sites by 0.1. Most hardly moved, and a few by 1 eV or more. Those starts moved HSE06's vertical levels by 0.4 eV, and formation energies in both HSE06 and r²SCAN by 0.2, apart from two sites in Si₃N₄. Where we compared them, HSE06's gaps of such cells lay from about 1.5 eV under measured ones (SiO₂ and AlN) to about 1 over (Nb₂O₅), so whether a level near an edge is in a real film's gap isn't settled.", "check_against_measurements": "In HSE06, eleven vertical levels in amorphous oxides were 0.9 eV from measured absorption, photoemission and detrapping energies (root mean square), which misses our bar of 0.6, though an absorption also has the attraction that these leave out. The error in a change was 1.2 eV, against 2.1 for predicting none. HSE06's thermodynamic levels in two silicate glasses failed against redox potentials in melts: under 80% of pairs were in order, and changes were worse than predicting none. A melt compensates each charge and these cells don't, and the errors follow the defect's charge, by about 1 eV for each unit.", "definitions": "A level is the Fermi level at which two relaxed charges are equal in energy, whatever barrier lies between them. A vertical level keeps the atoms of its first charge, and has no attraction between electron and hole. Each method's edges are its own highest filled and lowest empty levels of the same cell with nothing added. They can be tail states, and they and the film's own traps can lie on the miscoordinated atoms that a fast quench leaves. U is the level at which a charge gains an electron less that at which it loses one. It is given only at sites where every carrier is on or beside the defect, and the spin on the Ca changes in both steps with no bond between anions made or broken, so its mean needn't be the difference of the mean levels. A carrier counts as spread if under about half of it lies in a sphere of 15 atoms' volume. So small a cell can't hold a shallow, hydrogen-like state. A state with no unpaired electron is spin-restricted. Each method has its own state of each charge, which is the lowest that it found, except that one with a spread carrier has to be 0.7 eV lower to count, and one with a carrier trapped elsewhere 0.5 eV. Charges that weren't tried can be lower, as the film itself can trap further carriers. A bond is any contact within 0.45 Å of the covalent radii's sum that no third atom bridges at over 80°. Formation energies have the Fermi level at the method's own valence edge, and exchange atoms with fcc Ca. They leave out what the glass itself gained, where undoing the defect shows a gain. If the Ca held all the change, its formal valence would be the charge. An atom's spin or share is that in its Voronoi cell.", "charges_tried": ["+2", "+1", "0"], "site": "4 of 6", "place_angstrom": [10.82, 9.59, 0.66], "the_host_cells_atoms_by_number_of_bonds_in_r2scan": {"O": {"2": 1, "3": 39, "4": 31, "5": 1}, "Zr": {"5": 1, "6": 10, "7": 18, "8": 6, "9": 1}}, "structure_before_relaxing_made_from_the_r2scan_host": {"lattice_angstrom": [[11.041, -0.107, 0.122], [-0.105, 10.782, 0.028], [0.122, 0.026, 10.953]], "positions_angstrom": {"O1": [5.51, 8.08, 8.32], "O2": [8.86, 9.59, 6.84], "O3": [7.61, 2.28, 3.08], "O4": [1.16, 2.98, 8.62], "O5": [11.15, 0.5, 3.02], "O6": [10.38, 8.75, 3.16], "O7": [1.52, 3.02, 2.98], "O8": [6.47, 6.99, 5.69], "O9": [3.62, 4.67, 4.07], "O10": [1.68, 5.75, 6.64], "O11": [10.13, 2.62, 3.97], "O12": [0.01, 10.02, 5.31], "O13": [8.97, 2.96, 6.81], "O14": [3.44, 6.19, 1.74], "O15": [5.95, 10.81, 1.0], "O16": [10.96, 1.45, 0.61], "O17": [1.36, 7.7, 2.43], "O18": [6.65, 10.37, 7.87], "O19": [3.98, 9.47, 10.57], "O20": [6.3, 4.5, 7.44], "O21": [0.98, 7.93, 10.6], "O22": [0.72, 5.46, 1.34], "O23": [4.55, 5.43, 10.55], "O24": [4.47, 9.23, 6.11], "O25": [5.47, 8.26, 1.84], "O26": [9.02, 11.32, 9.09], "O27": [6.74, 1.75, 6.03], "O28": [7.2, 5.17, 1.77], "O29": [3.93, 6.95, 5.13], "O30": [5.68, 6.32, 3.46], "O31": [2.52, 0.99, 10.52], "O32": [7.64, -1.32, 10.39], "O33": [5.76, 2.84, 0.75], "O34": [9.82, 8.29, 8.94], "O35": [1.56, 7.88, 5.03], "O36": [2.75, 9.08, 8.3], "O37": [1.91, 10.08, 1.52], "O38": [4.08, 3.5, 6.29], "O39": [7.22, 4.72, 9.86], "O40": [0.88, 5.55, 4.19], "O41": [8.94, 8.22, 0.98], "O42": [7.56, 8.13, 3.37], "O43": [6.88, 9.59, 5.28], "O44": [6.84, 4.45, 4.73], "O45": [9.06, 0.79, 5.12], "O46": [0.67, 7.89, 7.31], "O47": [8.34, 10.53, 2.71], "O48": [5.5, -0.41, 3.36], "O49": [9.83, 6.15, 10.54], "O50": [5.21, 0.97, 9.47], "O51": [3.99, 3.34, 8.91], "O52": [4.86, 1.91, 4.15], "O53": [9.47, 3.35, 9.7], "O54": [9.57, 6.08, 2.7], "O55": [1.84, 5.56, 9.3], "O56": [7.26, 2.23, 8.6], "O57": [9.19, 7.46, 5.36], "O58": [6.47, 7.07, 10.67], "O59": [8.13, 1.59, 0.54], "O60": [2.18, 0.72, 4.27], "O61": [10.13, 5.5, 7.65], "O62": [3.83, 1.21, 1.72], "O63": [4.37, 0.84, 7.04], "O64": [9.39, 4.86, 4.84], "O65": [3.43, 8.74, 3.34], "O66": [2.5, 3.34, 0.59], "O67": [1.54, 2.87, 5.88], "O68": [10.7, 0.94, 7.19], "O69": [9.55, 3.51, 1.63], "O70": [7.68, 6.7, 8.24], "O71": [0.52, 10.59, 9.18], "O72": [4.08, 5.98, 7.49], "Zr73": [10.72, 9.62, 7.65], "Zr74": [2.8, 7.58, 6.77], "Zr75": [7.3, 9.25, 1.59], "Zr76": [3.0, 2.78, 4.47], "Zr77": [8.45, 4.33, 8.25], "Zr78": [0.15, 6.69, 9.0], "Zr79": [5.44, 2.51, 7.7], "Zr80": [7.26, 0.61, 10.04], "Zr81": [8.38, 7.53, 10.12], "Zr82": [1.66, 1.44, 1.62], "Zr83": [7.89, 3.7, 0.48], "Zr84": [10.78, 4.38, 3.03], "Zr85": [10.85, 1.71, 9.5], "Zr86": [5.32, 11.05, 5.41], "Zr87": [4.04, 9.83, 1.67], "Zr88": [5.87, 1.57, 2.38], "Zr89": [5.1, 5.24, 5.52], "Zr90": [5.41, 8.26, 4.19], "Zr91": [10.85, 6.29, 5.84], "Zr92": [1.23, 9.45, 3.61], "Zr93": [1.96, 9.71, 10.28], "Zr94": [7.88, 6.15, 3.91], "Zr95": [2.4, 4.1, 7.58], "Zr96": [9.0, 9.47, 4.52], "Zr97": [2.4, 5.25, 0.23], "Zr98": [5.48, 6.19, 1.32], "Zr99": [2.59, 6.54, 3.58], "Zr100": [8.26, 3.01, 4.91], "Zr101": [0.26, 1.38, 5.06], "Zr102": [9.49, 1.45, 2.2], "Zr103": [7.15, 8.35, 7.05], "Zr104": [4.1, 2.28, 10.67], "Zr105": [10.69, 7.28, 1.55], "Zr106": [8.44, 0.9, 7.16], "Zr107": [4.62, 9.93, 8.41], "Zr108": [5.67, 6.0, 8.92], "Ca109": [10.82, 9.59, 0.66]}}, "gap_in_hse06_ev": 4.98, "gap_in_r2scan_ev": 3.82, "levels": [{"charges": "+2/+1", "above_valence_edge_in_hse06_ev": 4.07, "below_conduction_edge_in_hse06_ev": 0.9, "above_valence_edge_in_r2scan_ev": 3.26, "notes_on_hse06": ["Here a carrier lies mainly on the film's atoms beyond the defect's first neighbours at charge +1, in a trap that the film has anyway or that the defect made."]}, {"charges": "+1/0", "above_valence_edge_in_hse06_ev": 4.52, "below_conduction_edge_in_hse06_ev": 0.46, "above_valence_edge_in_r2scan_ev": 3.68, "notes_on_hse06": ["Here a carrier lies mainly on the film's atoms beyond the defect's first neighbours at charge +1 and 0, in a trap that the film has anyway or that the defect made."]}], "states_in_hse06": [{"charge": "+2", "unpaired_electrons": 0, "lowest_of_the_charges_tried_at_fermi_levels": "below 4.07 eV", "formation_energy_in_r2scan_ev": -7.33, "correction_included_in_hse06_ev": 0.72, "bonds_of_the_added_Ca": "O at 2.27, O at 2.28, O at 2.31, O at 2.35, O at 2.36, O at 2.47, O at 2.62 Å", "unpaired_electrons_tried_in_either_method": [0], "starts": {"HSE06": 1, "r²SCAN": 8}, "largest_force_ev_per_angstrom": 0.029, "relaxed_positions_of_atoms_that_moved_over_0.15_angstrom": {"O16": [10.87, 1.27, 0.52], "O21": [0.76, 8.2, 10.68], "O24": [4.66, 9.28, 6.14], "O28": [7.1, 5.02, 1.66], "O32": [7.78, -1.26, 10.42], "O33": [5.77, 2.74, 0.59], "O39": [7.44, 4.98, 9.86], "O47": [8.38, 10.45, 2.54], "O55": [1.89, 5.81, 9.4], "O58": [6.44, 7.19, 10.77], "O70": [7.61, 6.84, 8.21], "Zr81": [8.33, 7.28, 10.12], "Zr85": [10.9, 1.82, 9.36], "Zr94": [7.94, 6.21, 4.06], "Zr107": [4.59, 9.97, 8.25], "Ca109": [9.8, 9.9, -0.18]}}, {"charge": "+1", "unpaired_electrons": 1, "carriers": "some trapped elsewhere in the film", "lowest_of_the_charges_tried_at_fermi_levels": "above 4.07 eV and below 4.52 eV", "formation_energy_in_r2scan_ev": -4.07, "correction_included_in_hse06_ev": 0.34, "bonds_of_the_added_Ca": "O at 2.23, O at 2.27, O at 2.29, O at 2.35, O at 2.39, O at 2.45, O at 2.76 Å", "atoms_with_most_spin": [{"atom": "Zr107", "spin": 0.41, "from_the_added_atom_angstrom": 6.0, "bonds": "O at 2.08, O at 2.10, O at 2.16, O at 2.21, O at 2.25, O at 2.30, O at 2.49 Å"}, {"atom": "Zr93", "spin": 0.24, "from_the_added_atom_angstrom": 3.3, "bonds": "O at 1.99, O at 2.09, O at 2.10, O at 2.12, O at 2.18, O at 2.38 Å"}], "unpaired_electrons_tried_in_either_method": [1], "starts": {"HSE06": 2, "r²SCAN": 12}, "largest_force_ev_per_angstrom": 0.012, "relaxed_positions_of_atoms_that_moved_over_0.15_angstrom": {"O1": [5.37, 8.08, 8.39], "O3": [7.57, 2.16, 3.17], "O16": [10.84, 1.28, 0.54], "O21": [0.87, 8.11, 10.62], "O23": [4.65, 5.59, 10.55], "O24": [4.7, 9.27, 6.14], "O25": [5.34, 8.24, 2.01], "O28": [7.12, 5.0, 1.74], "O32": [7.82, -1.23, 10.39], "O36": [2.68, 8.95, 8.23], "O39": [7.45, 5.06, 9.9], "O47": [8.38, 10.42, 2.49], "O49": [9.97, 6.09, 10.57], "O55": [1.92, 5.71, 9.34], "O58": [6.66, 7.33, 11.08], "O70": [7.56, 6.93, 8.23], "Zr75": [7.17, 9.06, 1.47], "Zr81": [8.39, 7.25, 10.11], "Zr85": [10.9, 1.8, 9.38], "Zr93": [2.11, 9.77, 10.17], "Zr103": [6.94, 8.51, 7.06], "Zr107": [4.49, 9.98, 8.31], "Ca109": [9.82, 9.91, -0.16]}}, {"charge": "0", "unpaired_electrons": 0, "carriers": "some trapped elsewhere in the film", "lowest_of_the_charges_tried_at_fermi_levels": "above 4.52 eV", "formation_energy_in_r2scan_ev": -0.39, "bonds_of_the_added_Ca": "O at 2.23, O at 2.26, O at 2.29, O at 2.36, O at 2.41, O at 2.43, O at 2.87 Å", "trapped_pairs": [{"what": "a pair of electrons", "mainly_on": [{"atom": "Zr107", "share": 0.32, "from_the_added_atom_angstrom": 6.0, "bonds": "O at 2.10, O at 2.12, O at 2.19, O at 2.27, O at 2.32, O at 2.38, O at 2.45 Å"}, {"atom": "Zr93", "share": 0.25, "from_the_added_atom_angstrom": 3.3, "bonds": "O at 2.03, O at 2.09, O at 2.11, O at 2.18, O at 2.23, O at 2.46 Å"}]}], "other_minima": [{"uncorrected_energy_over_this_in_hse06_ev": 0.07, "unpaired_electrons": 2}], "unpaired_electrons_tried_in_either_method": [0, 2], "starts": {"HSE06": 2, "r²SCAN": 19}, "largest_force_ev_per_angstrom": 0.033, "relaxed_positions_of_atoms_that_moved_over_0.15_angstrom": {"O1": [5.3, 8.05, 8.39], "O3": [7.56, 2.15, 3.19], "O16": [10.82, 1.29, 0.57], "O18": [6.68, 10.49, 8.01], "O19": [4.04, 9.4, 10.7], "O23": [4.65, 5.63, 10.54], "O24": [4.72, 9.27, 6.1], "O25": [5.35, 8.24, 2.02], "O28": [7.13, 5.02, 1.74], "O31": [2.39, 1.08, 10.54], "O32": [7.85, -1.24, 10.4], "O34": [9.87, 8.34, 9.1], "O36": [2.62, 8.95, 8.17], "O39": [7.45, 5.08, 9.88], "O46": [0.53, 7.82, 7.25], "O47": [8.39, 10.42, 2.49], "O58": [6.68, 7.34, 11.11], "O59": [7.98, 1.62, 0.6], "O70": [7.54, 6.99, 8.25], "Zr75": [7.17, 9.06, 1.46], "Zr81": [8.4, 7.27, 10.1], "Zr93": [2.15, 9.83, 10.11], "Zr103": [6.87, 8.56, 7.07], "Zr107": [4.44, 9.98, 8.36], "Ca109": [9.84, 9.93, -0.14]}}]}